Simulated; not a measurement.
{"series": "Ir through openings in monolayer 1T-ZrS₂", "what_changes": "the opening", "about": "These values are gathered from the members' own records, and the series may have further members that aren't given here. A pair of members is compared in the methods that have both. The methods disagree on it if two put it in opposite orders, each by more than any stated margin, and it's otherwise too close to tell if one is within that margin. Signs are counted likewise. A percentage is null where the mean size is within the margin. Agreement between methods doesn't show that they're right.", "quantities": [{"quantity": "the barrier for one neutral atom to pass through, from where it lands on the upper face (0 where it falls into the opening; a low one can hide a deep trap, as it leaves out the energy to get away), in eV", "methods_and_checks": ["Plane-wave PAW DFT in our DFT code, on a neutral, free-standing sheet. r²SCAN+rVV10 (in TaS₂ and NbS₂, rev-vdW-DF2) relaxed the minima and paths, which the learned potential PET-MAD-S 1.6 proposed, and the other functionals are single points at its structures. The barriers are unchecked, as we found no measured one for a metal's passage through a known opening. Against related measurements, mostly on supported sheets or bulk crystals, r²SCAN+rVV10 missed two of our marks. Taking a top under the free atom's energy plus 0.3 eV as passable, it gave 4 of 5 reported outcomes (3 of them inferred with DFT's help), but not the only one that was blocked, Au at bilayer silica. For K on graphene it gave a binding 46% (0.46 eV) stronger, and a height just over 7% lower, than those on graphite, against marks of 25% and 7%. It met our marks on 6 bond lengths in graphene's holes (1.2% off on average; 4 are EXAFS fits of N-doped carbon powders) and on adatoms' sites and magnetism (5 of 6 right, but not Co's site). The search can miss a lower path or minimum. A second one, with other random starts and twice the effort, moved 5 of 58 random cases' barriers by over 0.1 eV: one down by 0.4 eV (53%), and four up by 8 to 14%. Another learned potential led DFT to a barrier over 0.1 eV lower in 2 of 27 (by 4 to 5%), and to such a deeper minimum in 1 of 28 (by 7% of its binding). Cells about twice as large moved 10 barriers by 0.05 eV on average (1.5% of their mean, but 45% of the smallest), and their binding energies by up to 7%, though the cases that depend most on the k-mesh weren't among them. In 4 cases VASP, on the same structures, differed by up to 0.02 eV in the barrier (at most 8%) and up to 0.13 eV in the binding energy (29% of that one)."], "members": [{"member": "no defect", "note": "The finer k-mesh moved r²SCAN+rVV10's barrier from 1.72 to 2.03 eV, so it probably depends on the cell's size too.", "r²SCAN+rVV10": 2.03, "HSE06+rVV10": 2.08, "rev-vdW-DF2": 1.81, "RPBE": 1.77}, {"member": "one S vacancy in the upper face", "r²SCAN+rVV10": 1.45, "HSE06+rVV10": 1.36, "rev-vdW-DF2": 1.35, "RPBE": 1.55}, {"member": "two S vacancies, one in each face and as close as they can be", "note": "In r²SCAN+rVV10 the opening holds the atom 2.5 eV more tightly than the perfect sheet does, so getting away costs more than passing. ", "r²SCAN+rVV10": 1.69, "HSE06+rVV10": 1.71, "rev-vdW-DF2": 1.54, "RPBE": 1.68}], "agreement": {"margin": 0.1, "all methods": {"on_each_member's_sign": {"agree": 3, "disagree": 0}, "on_each_pair's_order": {"agree": 2, "disagree": 0, "too_close_to_tell": 1}}, "HSE06+rVV10 against r²SCAN+rVV10": {"on_each_member's_sign": {"agree": 3, "disagree": 0}, "on_each_pair's_order": {"agree": 3, "disagree": 0}, "mean_difference": -0.00667, "mean_absolute_difference_as_percent_of_the_mean_size": 3.1, "mean_absolute_difference_in_changes_between_members_as_percent_of_their_mean_size": 24.1}, "rev-vdW-DF2 against r²SCAN+rVV10": {"on_each_member's_sign": {"agree": 3, "disagree": 0}, "on_each_pair's_order": {"agree": 3, "disagree": 0}, "mean_difference": -0.157, "mean_absolute_difference_as_percent_of_the_mean_size": 9.1, "mean_absolute_difference_in_changes_between_members_as_percent_of_their_mean_size": 20.7}, "RPBE against r²SCAN+rVV10": {"on_each_member's_sign": {"agree": 3, "disagree": 0}, "on_each_pair's_order": {"agree": 2, "disagree": 0, "too_close_to_tell": 1}, "mean_difference": -0.0567, "mean_absolute_difference_as_percent_of_the_mean_size": 7.2, "mean_absolute_difference_in_changes_between_members_as_percent_of_their_mean_size": 62.1}}}, {"quantity": "the atom's binding energy in the deepest minimum that was found at the opening with the sheet's atoms in their places, from the free atom (positive where it binds), in eV", "methods_and_checks": ["Plane-wave PAW DFT in our DFT code, on a neutral, free-standing sheet. r²SCAN+rVV10 (in TaS₂ and NbS₂, rev-vdW-DF2) relaxed the minima and paths, which the learned potential PET-MAD-S 1.6 proposed, and the other functionals are single points at its structures. The barriers are unchecked, as we found no measured one for a metal's passage through a known opening. Against related measurements, mostly on supported sheets or bulk crystals, r²SCAN+rVV10 missed two of our marks. Taking a top under the free atom's energy plus 0.3 eV as passable, it gave 4 of 5 reported outcomes (3 of them inferred with DFT's help), but not the only one that was blocked, Au at bilayer silica. For K on graphene it gave a binding 46% (0.46 eV) stronger, and a height just over 7% lower, than those on graphite, against marks of 25% and 7%. It met our marks on 6 bond lengths in graphene's holes (1.2% off on average; 4 are EXAFS fits of N-doped carbon powders) and on adatoms' sites and magnetism (5 of 6 right, but not Co's site). The search can miss a lower path or minimum. A second one, with other random starts and twice the effort, moved 5 of 58 random cases' barriers by over 0.1 eV: one down by 0.4 eV (53%), and four up by 8 to 14%. Another learned potential led DFT to a barrier over 0.1 eV lower in 2 of 27 (by 4 to 5%), and to such a deeper minimum in 1 of 28 (by 7% of its binding). Cells about twice as large moved 10 barriers by 0.05 eV on average (1.5% of their mean, but 45% of the smallest), and their binding energies by up to 7%, though the cases that depend most on the k-mesh weren't among them. In 4 cases VASP, on the same structures, differed by up to 0.02 eV in the barrier (at most 8%) and up to 0.13 eV in the binding energy (29% of that one)."], "members": [{"member": "no defect", "note": "The finer k-mesh moved r²SCAN+rVV10's barrier from 1.72 to 2.03 eV, so it probably depends on the cell's size too.", "r²SCAN+rVV10": 5.26, "HSE06+rVV10": 5.13, "rev-vdW-DF2": 5.63, "RPBE": 4.57}, {"member": "one S vacancy in the upper face", "r²SCAN+rVV10": 6.63, "HSE06+rVV10": 6.63, "rev-vdW-DF2": 6.76, "RPBE": 5.66}, {"member": "two S vacancies, one in each face and as close as they can be", "r²SCAN+rVV10": 7.76, "HSE06+rVV10": 7.57, "rev-vdW-DF2": 7.84, "RPBE": 6.66}], "agreement": {"margin": 0.1, "all methods": {"on_each_member's_sign": {"agree": 3, "disagree": 0}, "on_each_pair's_order": {"agree": 3, "disagree": 0}}, "HSE06+rVV10 against r²SCAN+rVV10": {"on_each_member's_sign": {"agree": 3, "disagree": 0}, "on_each_pair's_order": {"agree": 3, "disagree": 0}, "mean_difference": -0.107, "mean_absolute_difference_as_percent_of_the_mean_size": 1.6, "mean_absolute_difference_in_changes_between_members_as_percent_of_their_mean_size": 7.6}, "rev-vdW-DF2 against r²SCAN+rVV10": {"on_each_member's_sign": {"agree": 3, "disagree": 0}, "on_each_pair's_order": {"agree": 3, "disagree": 0}, "mean_difference": 0.193, "mean_absolute_difference_as_percent_of_the_mean_size": 3.0, "mean_absolute_difference_in_changes_between_members_as_percent_of_their_mean_size": 11.6}, "RPBE against r²SCAN+rVV10": {"on_each_member's_sign": {"agree": 3, "disagree": 0}, "on_each_pair's_order": {"agree": 3, "disagree": 0}, "mean_difference": -0.92, "mean_absolute_difference_as_percent_of_the_mean_size": 14.0, "mean_absolute_difference_in_changes_between_members_as_percent_of_their_mean_size": 16.4}}}]}